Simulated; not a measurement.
{"formula": "InMoF6", "space_group": "Fm-3m", "property": "magnetic ground state among collinear orders", "method": {"name": "r²SCAN+U (U = 2.7 eV on Mo)", "program": "dft", "known_error": "On oxides and halides with a U in our tests, it told rightly whether a magnet has a net moment or is an antiferromagnet in 158 of 184, missed measured ordered moments by 0.3 μB on average, and gave an order to 10 of 11 that really have none. Its competing phases and elements may have used one too. Put on one zero, their energies agreed within 0.13 meV per atom in nine of ten, but about one magnetic run in fifty ended in another state."}, "notes": ["The moments are spins alone, and a site's is that within a sphere whose radius is about 0.4 of its atom's shortest bond. That holds only a third to three quarters of a 4d or 5d ion's spin.", "The gap in r²SCAN+U may be too narrow, but a U on Mo or W can also open a gap in a crystal that is really a metal."], "caution": "Some of these results are doubtful; see the notes after them.", "values": {"magnetic_order": "ferromagnetic", "kind_of_order_is_decided_in_this_method": false, "net_moment_μB_per_formula_unit": 3.0, "magnetisation_T": 0.25, "site_moments_μB": {"Mo": 1.77}, "list_of_orders": [{"order": "spins opposed in 2/3 of the Mo–Mo pairs at 5.84 Å", "energy_meV_per_magnetic_atom": -0.2}, {"order": "spins opposed in half of the Mo–Mo pairs at 5.84 Å", "energy_meV_per_magnetic_atom": -0.1}, {"order": "parallel spins", "energy_meV_per_magnetic_atom": 0}, {"order": "no moments", "energy_meV_per_magnetic_atom": 3978}]}, "structure": {"cell": {"a": 8.253}, "sites": [["In", "4a", 0, 0, 0], ["Mo", "4b", 0.5, 0.5, 0.5], ["F", "24e", 0.2502, 0, 0]], "relaxed_in": "r²SCAN+U (U = 2.7 eV on Mo)", "starting_structure": "a calculated one from the Alexandria database"}, "ground_state": {"method": "r²SCAN+U", "program": "dft", "energy_above_hull_meV_per_atom": 29}, "notes_on_the_results": {"notes": ["By their coarse meshes of k-points, the list's energies can be several meV off.", "The lowest orders that were compared lie within 1 meV per magnetic atom of each other, so in this method the crystal would order only below about 10 K, if at all, unless other pairs of spins couple more strongly.", "The magnetic order is undecided, since the lowest states are too close to rank with confidence. One of them has opposed spins and no net moment, and the values are for another.", "No state is clearly lower than this one, of those found from four collinear starts. The list's distances and energies, per Mo, are from rougher runs with fewer k-points, on the structure relaxed from parallel spins. With the full k-points, and relaxed only where that promised a gain, the best other state lies 0.2 meV per Mo lower. That is so slight that parallel spins are shown by convention. The gap depends on the order: in r²SCAN+U and on the same k-points, another state, with opposed spins and no net moment, has a gap that is 0.14 eV wider. In the rougher runs, an opposed order at −0.1 meV per Mo has a gap in r²SCAN+U that is 0.30 eV wider than parallel spins'. In the list, the state at +3978 is a metal."]}}